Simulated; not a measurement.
{"formula": "InCr2V2Te8", "space_group": "Imm2", "property": "Bader charges", "method": {"name": "r²SCAN+rVV10, with Bader's analysis of the density", "program": "our DFT code", "known_error": "In our tests on over 100 crystals, our DFT code's and VASP's mean charges of an element differed by 0.01 e in the median, and by about 0.3 e at most, in perchlorates, where our DFT code's match a calculation with all the electrons."}, "notes": ["A Bader charge is not an oxidation state: in a salt it's usually smaller, and in an alloy it also counts how the atoms share the space.", "Our own script averages the atoms' charges, and gives any maximum of the density on a bond between two like atoms of a non-metal or metalloid to those atoms.", "Electrons between the atoms, as in an electride, count as an atom's unless the density has a maximum there.", "The values leave out spin–orbit coupling.", "The remaining notes are on the crystal's structure and ground state.", "r²SCAN+rVV10 can give a metal moments that are too large, or that the real one lacks, and can choose the wrong order."], "caution": "The crystal's structure or ground state is in some doubt; see the notes after the results.", "values": {"mean_charges_e": {"In": 0.77, "Cr": 0.99, "V": 1.16, "Te": -0.63}, "mean_basin_volumes_Å3": {"In": 23.6, "Cr": 12.4, "V": 12.1, "Te": 36.0}}, "structure": {"cell": {"a": 7.939, "b": 8.054, "c": 11.289}, "sites": [["In", "2a", 0, 0, 0], ["Cr", "4d", 0, 0.2338, 0.3741], ["V", "4c", 0.2156, 0, 0.6028], ["Te", "4c", 0.2438, 0, 0.3655], ["Te", "4c", 0.2752, 0, 0.8529], ["Te", "4d", 0, 0.254, 0.6165], ["Te", "4d", 0, 0.2867, 0.1314]], "relaxed_in": "r²SCAN+rVV10", "starting_structure": "a calculated one, made by putting other elements into a structure from the Materials Project or the Crystallography Open Database and relaxing it with the learned potential PET-OMat"}, "ground_state": {"method": "r²SCAN+rVV10", "program": "our DFT code", "energy_above_hull_meV_per_atom": 39, "magnetic_order": "ferromagnetic"}, "notes_on_the_results": {"notes": ["The remaining notes are on the crystal's structure and ground state.", "The ground state's bands, in r²SCAN+rVV10, touch or overlap only slightly, and that functional can close a real gap.", "Spin–orbit coupling takes the ground state's density of states at the Fermi level from 0.18 to 0.23 per eV per atom."]}, "run_times": {"this_property": ["Our DFT code, r²SCAN+rVV10 single point with Bader charges (13 atoms, 288 k-points, spin-polarised): 1.7 min on 16 vCPUs (AMD EPYC)."]}}